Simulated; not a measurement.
{"formula": "TmAsS", "space_group": "Pnma", "property": "optical response and colour of a metal", "method": {"name": "r²SCAN", "program": "our DFT code", "known_error": "In our tests on 21 metals, its reflectance near 633 nm missed the measured one by 4 percentage points in the median, but by 19 to 28 in copper, TiN and AuAl₂, and in an earlier test by 38 in VN."}, "notes": ["The spectrum is that of independent particles, without local fields or spin–orbit coupling. The free electrons' damping isn't calculated, but taken as 0.1 eV. The transitions between bands are smeared by 0.1 eV, and their lifetimes, which would smooth peaks and dips, are left out.", "The 4f electrons of Tm are held in the core, so every transition from or to them is missing.", "The remaining notes are on the crystal's structure and ground state.", "Tm is calculated as trivalent, with its 4f electrons held in the core, so their moment and levels are left out. Its PAW file is pslibrary's, regenerated with an added f projector that was set by agreement with VASP.", "Tm's empty 4f level may really lie below the conduction band, and narrow the gap."], "caution": "Some of these results are doubtful; see the notes after them.", "structure": {"cell": {"a": 16.728, "b": 3.768, "c": 3.791}, "sites": [["Tm", "4c", 0.1457, 0.25, 0.2365], ["As", "4c", 0.001, 0.25, 0.7227], ["S", "4c", 0.3127, 0.25, 0.2388]], "relaxed_in": "r²SCAN", "starting_structure": "a calculated one from the Materials Project"}, "values": {"unscreened_plasma_energy_of_free_electrons_eV": null, "polarisation_of_plasmon_and_onset": "none, as they are those of the mean ε", "lowest_plasmon_eV": null, "interband_onset_eV": null, "reflectance_percent": {"450 nm": 35, "550 nm": 47, "633 nm": 50, "650 nm": 51}, "permittivity_at_633_nm": {"ε1": -1.5, "ε2": 12}, "dip_in_reflectance": {"wavelength_nm": 420, "reflectance_percent": 31}, "interband_ε2": {"0.5 eV": 32, "0.75 eV": 38, "1 eV": 27, "1.25 eV": 27, "1.5 eV": 31, "2 eV": 12, "3 eV": 5.7, "5 eV": 11}, "plasmonic_quality_−ε1/ε2_at_633_nm": 0.12, "colour_CIELAB": {"L*": 74, "a*": 0, "b*": 13, "C*": 13}, "sunlight_absorbed_by_an_opaque_piece_percent": 51, "daylight_through_a_10_nm_film_percent": 39, "width_of_hyperbolic_range_eV": 0.0, "absorption_of_a_small_sphere_in_water_um2_per_um3": {"400 to 700 nm": 17, "700 to 1350 nm": 3.1}, "mean_interband_ε2_from_800_to_2500_nm": 32}, "ground_state": {"method": "r²SCAN", "program": "our DFT code", "energy_above_hull_meV_per_atom": 0, "magnetic_order_without_4f_moments": "none"}, "notes_on_the_results": {"notes": ["A reflectance is a flat surface's at normal incidence, and the colour is that of its mirror reflection in daylight. They and ε are means over polarisations. The film is free-standing, and the sunlight is AM1.5G. The sphere is far smaller than the wavelength, and a value for a range is a mean over photon energy. The dip is the lowest clear local minimum from 390 to 750 nm, and its place is only rough.", "The crystal is so anisotropic that the film is calculated from the whole tensor of ε, and not from its mean. The film's value is the daylight that passes through flat grains which are much wider than the wavelength, averaged over all their orientations, for unpolarised light that falls face on. A single crystal 10 nm thick would pass 29 to 50%, depending on its orientation. A film whose grains are far smaller than its thickness would pass 39%, by Bruggeman's effective medium. We haven't tested either model of the grains against a measured film, and grains of a size between them can give a value outside both.", "In this method it is a semimetal, whose few free carriers depend on how the Fermi level is smeared. Their plasma energy comes out about 0.5 eV (0.1 along a, 0.7 along b and 0.5 along c), which is too rough to count as a value, and the plasmon gets none either.", "Up to 8 eV, the mean ε₂ of the transitions between bands has local peaks of 40 at 0.7 eV, 33 at 1.4 eV and 11 at 4.6 eV. It is already over 1 at 0.3 eV, the lowest energy that is looked at, so no onset is given.", "At 633 nm, by axis, ε is 9.7 + 3.8i along a, −8.2 + 14i along b and −5.9 + 19i along c. Depending on the polarisation, it reflects 29% along a, 62% along b and 60% along c, a contrast of 34 points by the unrounded values.", "Between 0.5 and 5 eV, a small sphere of it in water absorbs with its most prominent peak at 3.32 eV, where its cross-section for each volume is 27 μm² per μm³ and ε is 0.07 + 7.0i for the polarisation that absorbs most. By 5 eV that cross-section has risen further, to 34. The sphere's plasmon needs ε₁ near −3.5 and a small ε₂.", "From 0.89 eV to 2.87 eV, ε₁ is negative for one polarisation and positive for another, and that is the widest of several such stretches. But to count as hyperbolic it has to be larger in size than ε₂ in both, and no such range is 0.05 eV wide. Within that stretch it comes nearest at 1.80 eV, where ε is 10 + 3.9i along a, −13 + 16i along b and −6.4 + 24i along c.", "The remaining notes are on the crystal's structure and ground state.", "Only estimates put some other structures of this formula higher, so one may still be lower. They rest partly on a stored DFT result in VASP's r²SCAN, shifted by a fit to the scale of our DFT code's r²SCAN, and partly on a structure that a learned potential relaxed, and DFT didn't.", "The ground state's bands, in r²SCAN, touch or overlap only slightly, and that functional can close a real gap."]}, "run_times": {"this_property": ["Our DFT code, r²SCAN single point with independent-particle optics (12 atoms, 160 k-points, 89 empty bands): 32 min on 4 vCPUs (AMD EPYC)."]}}